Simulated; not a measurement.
{"formula": "LaCeZn2As2O2", "space_group": "P4mm", "property": "electric field gradients and quadrupole couplings", "method": {"name": "r²SCAN", "program": "dft", "known_error": "In our tests on 74 crystals, none a known magnet or with a U, 83 quadrupole couplings lay typically 10% from the measured ones, but small ones can be far off, and in four salts with nearly degenerate d orbitals Fe's Mössbauer splittings were mostly 1.6 to 3 times too large."}, "notes": ["The gradients are for atoms at rest. Vzz is the tensor's principal value of largest size. A coupling is the size of eQVzz/h, for the isotope's tabulated quadrupole moment Q (Stone, IAEA, INDC(NDS)-0833, 2021). A site's number counts its element's sites in the structure's order.", "Spin–orbit coupling is left out, which can move the gradients at and beside Ce. In our tests it moved some heavy elements' by next to nothing, and Bi's in Bi₂Se₃ by over half.", "The remaining notes are on the crystal's structure and ground state.", "r²SCAN leaves the 4f electron of trivalent Ce at the Fermi level, which can make an insulator a metal. A partly filled 4f shell has several states in r²SCAN, and a calculation can end in one that is up to 0.1 eV per atom above the lowest.", "r²SCAN can give a metal moments that are too large, or that the real one lacks, and can choose the wrong order."], "caution": "Some of these results are doubtful; see the notes after them.", "values": {"sites": {"La": {"Vzz_1e21_V_per_m2": 8.42, "asymmetry": 0.08, "isotope": "139La", "quadrupole_coupling_size_MHz": 42.0, "highest_NQR_line_MHz": 8.98}, "Ce": {"Vzz_1e21_V_per_m2": null}, "Zn": {"Vzz_1e21_V_per_m2": -0.79, "asymmetry": 0.53, "isotope": "67Zn", "quadrupole_coupling_size_MHz": 2.33, "highest_NQR_line_MHz": 0.666}, "As1": {"Vzz_1e21_V_per_m2": -0.66, "asymmetry": 0.44, "Vzz_axis": "at 36° to its shortest bond (to Zn)", "isotope": "75As", "quadrupole_coupling_size_MHz": 4.97, "highest_NQR_line_MHz": 2.56}, "As2": {"Vzz_1e21_V_per_m2": -0.19, "asymmetry": 0.3, "Vzz_axis": "at 55° to its shortest bond (to Zn)", "isotope": "75As", "quadrupole_coupling_size_MHz": 1.44, "highest_NQR_line_MHz": 0.729}, "O": {"Vzz_1e21_V_per_m2": -0.54, "asymmetry": 0.68, "isotope": "17O", "quadrupole_coupling_size_MHz": 0.335, "highest_NQR_line_MHz": 0.093}}}, "structure": {"cell": {"a": 4.071, "c": 9.07}, "sites": [["La", "1a", 0, 0, 0], ["Ce", "1b", 0.5, 0.5, 0.267], ["Zn", "2c", 0.5, 0, 0.6329], ["As", "1a", 0, 0, 0.4631], ["As", "1b", 0.5, 0.5, 0.8036], ["O", "2c", 0.5, 0, 0.1365]], "relaxed_in": "r²SCAN", "starting_structure": "a calculated one from the Open Quantum Materials Database"}, "ground_state": {"method": "r²SCAN", "program": "dft", "energy_above_hull_meV_per_atom": 0, "magnetic_order": "ferromagnetic", "kind_of_order_is_decided_in_this_method": false}, "notes_on_the_results": {"notes": ["In 10²¹ V/m², Vzz comes out as +7.83 (asymmetry 0.30) at Ce. That isn't given as a value, since the f shell may be partly filled, and this calculation can't be relied on for which of its orbitals are filled.", "By Löwdin's projections, As1's p orbital along the axis of Vzz holds 1.50 electrons, and the two across it 1.49 each on average; As2's p orbital along the axis of Vzz holds 1.50 electrons, and the two across it 1.49 each on average. These counts move charge from anions to cations, so they compare only between sites with like neighbours, and to about 0.03 electron. In our tests an imbalance of under 0.2 electron followed the gradient poorly.", "At La, Zn and O, a coarser mesh of k-points may change the gradient by up to a quarter, or by 0.04 × 10²¹ V/m² where it is small.", "The gradients are those of the magnetic state, whose order, uneven filling of the orbitals or slight distortion can give a site a gradient or an asymmetry that the structure's symmetry forbids. Where it makes a site's atoms differ, the largest is given. Vzz runs from −0.54 to +0.51 at O. An NQR line leaves out the hyperfine field of that order, which would split it.", "The remaining notes are on the crystal's structure and ground state.", "The magnetic order is undecided, since the lowest states are too close to rank with confidence.", "In its magnetic order, a distortion shifts atoms by up to 0.03 Å, which is averaged out in the structure that is given.", "The ground state's bands, in r²SCAN, touch or overlap only slightly, and that functional can close a real gap.", "The search for the ground state has two passes, and its times and messages cover both. That descent is used where it ends clearly lower. The competing phases had no such descent, so a magnetic one may have a lower state too, which would raise the crystal against it.", "The filling of the orbitals can lower the symmetry, and so split sites and k-points that would be equivalent. The space group, polarity and names of k-points here are those of the structure with any slight distortion averaged out. To within 0.01 Å, the relaxed atoms themselves have the space group Pm."]}, "run_times": {"this_property": ["r²SCAN single point with electric field gradients (8 atoms, 2,600 k-points, spin-polarised): 19 min on 16 vCPUs (Intel Xeon).", "r²SCAN single point with electric field gradients (8 atoms, 1,210 k-points, spin-polarised): 32 min on 4 vCPUs (Intel Xeon).", "r²SCAN single point (8 atoms, 576 k-points, spin-polarised): 13 min on 4 vCPUs (Intel Xeon).", "Together these used 8.0 vCPU-hours."]}}